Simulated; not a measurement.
{"material": "amorphous SiO₂/largely crystalline HfO₂ with an oxide layer of 50% Nb and 50% Zr", "family": "dipole layers between amorphous silica and largely crystalline hafnia", "design": {"dopant": "Nb", "codopant": "Zr", "share": 50}, "added_cations_1e14_per_cm2": {"Nb": 3.63, "Zr": 3.63}, "method": "Learned potentials made this structure. NEP89 quenched the two films, and PET-MAD relaxed them, and then, with every mass set to 25 u, melted the middle of the stack at 5000 K, held it at 3200 K for 4.5 ps, cooled it to 1400 K in 9 ps and then to 100 K, and relaxed it. r²SCAN at 500 eV (PAW, Γ point, dipole correction) then relaxed it for up to 12 steps, towards 0.12 eV/Å. Atoms tagged 0 stayed where the potentials put them, and those tagged 2 moved as one body. The undoped stacks' and crystalline oxides' values were calculated beforehand in the DFT code, with the same PAW files. A threshold shift is the vacuum step of a blank, which is the same stack with a layer of HfO₂, less this stack's.", "check_against_measurements": "This method missed its check: for six elements, differences between mean shifts were 0.32 V off, where 0.25 was allowed and predicting no change gives 0.44. That supports a large change's direction, and not its size. The other quantities are unchecked. No measured shift was compared for Nb. No measured shift was compared for Zr.", "limits": "There is no silicon channel, gate metal or fixed charge, and the layer was put at the interface by hand. The potentials have no explicit long-range electrostatics. PET-MAD's energies favour large dipoles more than r²SCAN's do, so it probably exaggerates differences between layers. The slab's free faces can set its gap. The melt's height is fixed by an assumed volume for each oxide, which the added thickness mostly repeats.", "note": "This is one small glass. Its step scatters from glass to glass by 0.6 to 1.2 V, depending on the layer, so only the mean of many is a prediction. A state's shares are as the DFT code divides it among the atoms, and another division would give other shares.", "zero_of_the_shifts": "The blank only adds HfO₂ to HfO₂, which should shift nothing, yet its vacuum step lies 0.26 ± 0.05 V from that of the stack with no layer, for an unknown cause. So the zero of these shifts is unsure by about that much, and those from the blank were mostly more negative than the measured ones. This layer's mean shift is negative from the blank and positive from the stack with no layer, so the calculation doesn't show which way it moves a threshold.", "threshold_shift_of_all_cells_V": {"mean": -0.132, "standard_error": 0.067, "cells": 126, "mean_from_the_stack_with_no_layer": 0.133}, "r2SCAN": {"vacuum_step_hafnia_less_silica_eV": -1.558, "slab_gap_eV": 3.65, "highest_filled_state_shares": {"Si": 0.0, "O": 0.95, "Hf": 0.05, "Nb": 0.0, "Zr": 0.0}, "lowest_empty_state_shares": {"Si": 0.01, "O": 0.32, "Hf": 0.01, "Nb": 0.62, "Zr": 0.03}, "threshold_shift_V": -0.463, "largest_force_left_eV_per_angstrom": 0.206, "dopants": {"Nb": {"effective_coordination_number": 4.95, "oxygen_bond_angstrom": 1.937, "share_of_its_oxygens_on_Si": 0.28, "share_of_its_oxygens_on_Hf": 0.39}, "Zr": {"effective_coordination_number": 4.79, "oxygen_bond_angstrom": 2.051, "share_of_its_oxygens_on_Si": 0.24, "share_of_its_oxygens_on_Hf": 0.41}}, "Si_O_Si_bridges": 44, "oxygens_on_one_Si": 8, "O_O_bonds": 0}, "structure_from_the_learned_potentials": {"cell_angstrom": [10.5, 10.5, 29.0], "elements": "Si O O Si O O Si O O O O O O O O O O O Si Si O Si O O O O Si Si O O Si O O Si Si O Si O Si Si O O O O Si Si O O O O O O O Si Si O O O Si Si Si O O Si O O O Si O O O Si O Hf Hf O Hf O O O Hf O O Hf O O O O O O Hf Hf Hf O O O O Hf O Hf Hf O O Hf Hf O O Hf O Hf Hf O Hf O Hf O Hf O O O O O Hf O O Hf O O O Hf O O O O O O O O O O O Hf O Hf O Nb O O O Nb O O Zr Zr O O O O O O Zr Nb O O Zr O Nb O O O", "tags": "11011001011100100110111101100100010001010000011110010010001101101000101011122212211221222112121122221112122112222112111122112212112121122122111211111111111111111111111111", "positions_angstrom": [[5.211, 9.483, 10.767], [3.604, 6.721, 9.556], [6.627, 9.704, 5.212], [9.328, 1.225, 10.768], [8.03, 6.586, 11.762], [6.718, 4.893, 7.406], [4.509, 2.993, 8.119], [5.88, 2.931, 8.964], [7.6, 8.615, 7.504], [9.859, 8.449, 12.699], [5.46, 5.665, 11.32], [6.62, 9.372, 9.952], [5.556, 5.339, 5.068], [1.045, 4.351, 5.729], [4.056, 9.822, 9.688], [8.348, 3.036, 8.069], [1.243, 9.675, 5.343], [7.551, 4.598, 10.042], [1.38, 5.113, 11.669], [0.204, 8.68, 6.119], [4.665, 8.11, 11.496], [6.726, 1.048, 12.298], [0.566, 10.163, 14.37], [7.46, 10.484, 13.295], [4.457, 6.346, 7.188], [7.743, 1.401, 11.046], [4.119, 6.62, 11.077], [7.862, 9.688, 6.289], [9.864, 2.401, 6.032], [1.169, 4.738, 10.097], [4.021, 10.445, 8.228], [7.293, 3.114, 5.621], [2.915, 6.08, 5.095], [0.935, 3.176, 9.686], [3.371, 5.82, 8.251], [4.822, 3.277, 6.539], [7.117, 3.914, 8.649], [9.648, 0.263, 9.466], [1.555, 5.878, 5.985], [6.99, 5.955, 10.714], [3.652, 4.265, 8.668], [3.831, 10.454, 5.108], [1.917, 5.953, 7.566], [3.85, 1.557, 8.318], [6.113, 4.17, 6.067], [2.361, 2.385, 11.999], [6.794, 6.932, 9.436], [2.807, 5.986, 11.862], [5.402, 0.236, 11.757], [1.891, 1.73, 5.961], [5.171, 9.845, 7.247], [2.164, 2.346, 10.366], [8.015, 0.734, 6.777], [0.844, 2.901, 6.465], [9.405, 6.894, 12.616], [9.223, 9.119, 5.611], [2.683, 10.059, 7.393], [0.941, 3.118, 8.079], [10.293, 9.274, 9.267], [7.522, 8.33, 9.094], [2.395, 0.167, 5.906], [1.385, 3.672, 12.447], [9.097, 6.313, 14.092], [8.362, 2.306, 6.598], [0.898, 9.209, 10.488], [4.749, 7.971, 5.189], [0.517, 7.113, 5.727], [4.431, 6.442, 5.574], [9.067, 8.25, 9.598], [0.293, 8.938, 7.726], [10.058, 2.619, 10.357], [5.069, 9.499, 5.648], [5.339, 5.315, 18.148], [6.451, 2.112, 19.758], [9.132, 0.285, 18.517], [3.712, 9.162, 22.112], [4.829, 7.413, 22.401], [6.194, 0.41, 23.873], [2.542, 7.553, 20.001], [3.71, 5.667, 22.113], [4.827, 0.412, 22.398], [7.644, 3.697, 19.855], [5.136, 9.427, 18.076], [7.493, 9.156, 23.502], [3.712, 2.164, 22.111], [10.336, 7.472, 20.309], [8.962, 5.659, 22.113], [6.238, 2.156, 21.915], [8.637, 0.406, 23.924], [2.618, 10.301, 16.973], [9.387, 7.366, 18.374], [2.244, 9.16, 23.506], [1.52, 5.861, 19.972], [3.388, 3.914, 23.925], [0.716, 6.339, 18.264], [5.101, 3.822, 20.246], [8.637, 3.905, 23.922], [4.827, 3.915, 22.399], [8.642, 7.408, 23.93], [7.489, 2.156, 23.499], [3.752, 0.592, 18.397], [6.905, 7.402, 16.0], [6.766, 5.082, 14.222], [2.241, 2.163, 23.501], [0.989, 9.527, 16.249], [0.945, 3.913, 23.875], [8.964, 9.156, 22.112], [1.314, 9.116, 19.936], [10.462, 4.163, 16.81], [10.081, 7.408, 22.404], [10.077, 3.908, 22.399], [0.992, 9.151, 21.921], [7.492, 5.657, 23.502], [10.288, 2.016, 18.392], [6.326, 9.25, 19.761], [3.393, 7.415, 23.932], [1.237, 2.302, 19.731], [6.446, 0.264, 15.897], [1.678, 7.696, 15.949], [5.04, 0.408, 20.214], [6.24, 9.154, 21.917], [6.2, 7.408, 23.875], [3.912, 3.941, 18.292], [10.44, 3.979, 20.081], [6.195, 3.911, 23.873], [2.241, 5.663, 23.505], [2.374, 0.335, 19.841], [0.988, 2.156, 21.917], [8.493, 2.1, 14.965], [9.06, 3.737, 18.307], [6.24, 5.658, 21.917], [8.261, 5.848, 18.892], [0.99, 5.657, 21.919], [2.526, 4.152, 19.808], [10.32, 0.29, 20.259], [3.388, 0.414, 23.923], [8.961, 2.155, 22.109], [7.997, 8.868, 18.59], [0.95, 7.407, 23.88], [0.946, 0.412, 23.874], [7.602, 0.43, 19.93], [6.426, 5.479, 19.744], [5.712, 7.384, 20.19], [10.078, 0.407, 22.4], [0.157, 6.062, 12.037], [2.901, 7.114, 14.334], [9.487, 10.344, 16.407], [0.222, 9.159, 18.209], [2.198, 8.385, 13.042], [1.007, 5.608, 16.4], [1.561, 5.691, 14.581], [9.918, 0.607, 12.184], [5.098, 3.892, 13.693], [5.686, 8.964, 16.181], [3.761, 2.886, 12.585], [5.184, 2.154, 18.114], [2.663, 4.999, 17.082], [9.552, 6.69, 16.515], [2.026, 0.819, 12.402], [6.357, 2.424, 13.052], [6.842, 2.262, 16.084], [0.967, 9.688, 12.385], [2.621, 2.266, 18.221], [4.17, 5.83, 14.079], [9.057, 0.366, 14.384], [7.806, 4.295, 16.652], [7.851, 5.855, 15.452], [4.144, 8.372, 15.14], [5.145, 3.163, 15.516], [7.841, 1.976, 17.94]]}, "structure_after_r2SCAN": {"cell_angstrom": [10.5, 10.5, 29.0], "elements": "Si O O Si O O Si O O O O O O O O O O O Si Si O Si O O O O Si Si O O Si O O Si Si O Si O Si Si O O O O Si Si O O O O O O O Si Si O O O Si Si Si O O Si O O O Si O O O Si O Hf Hf O Hf O O O Hf O O Hf O O O O O O Hf Hf Hf O O O O Hf O Hf Hf O O Hf Hf O O Hf O Hf Hf O Hf O Hf O Hf O O O O O Hf O O Hf O O O Hf O O O O O O O O O O O Hf O Hf O Nb O O O Nb O O Zr Zr O O O O O O Zr Nb O O Zr O Nb O O O", "tags": "11011001011100100110111101100100010001010000011110010010001101101000101011122212211221222112121122221112122112222112111122112212112121122122111211111111111111111111111111", "positions_angstrom": [[5.276, 9.482, 10.758], [3.607, 6.727, 9.551], [6.627, 9.704, 5.212], [9.372, 1.229, 10.805], [8.118, 6.661, 11.666], [6.718, 4.893, 7.406], [4.509, 2.993, 8.119], [5.876, 2.948, 8.982], [7.6, 8.615, 7.504], [9.984, 8.436, 12.737], [5.544, 5.656, 11.255], [6.679, 9.403, 9.941], [5.556, 5.339, 5.068], [1.045, 4.351, 5.729], [4.103, 9.844, 9.703], [8.348, 3.036, 8.069], [1.243, 9.675, 5.343], [7.615, 4.608, 10.016], [1.486, 5.08, 11.673], [0.204, 8.68, 6.119], [4.776, 8.08, 11.457], [6.824, 0.841, 12.464], [0.889, 10.104, 14.212], [7.604, 10.138, 13.217], [4.457, 6.346, 7.188], [7.819, 1.437, 11.273], [4.222, 6.608, 11.022], [7.862, 9.688, 6.289], [9.864, 2.401, 6.032], [1.292, 4.701, 10.1], [4.021, 10.445, 8.228], [7.293, 3.114, 5.621], [2.915, 6.08, 5.095], [0.969, 3.16, 9.677], [3.371, 5.82, 8.251], [4.822, 3.277, 6.539], [7.117, 3.914, 8.649], [9.606, 0.273, 9.478], [1.555, 5.878, 5.985], [7.068, 5.976, 10.667], [3.652, 4.265, 8.668], [3.831, 10.454, 5.108], [1.917, 5.953, 7.566], [3.85, 1.557, 8.318], [6.113, 4.17, 6.067], [2.553, 2.357, 11.866], [6.816, 6.944, 9.395], [2.936, 5.971, 11.88], [5.476, 0.174, 11.817], [1.891, 1.73, 5.961], [5.171, 9.845, 7.247], [2.208, 2.288, 10.271], [8.015, 0.734, 6.777], [0.844, 2.901, 6.465], [9.514, 6.901, 12.511], [9.223, 9.119, 5.611], [2.683, 10.059, 7.393], [0.941, 3.118, 8.079], [10.292, 9.301, 9.245], [7.554, 8.341, 9.086], [2.395, 0.167, 5.906], [1.566, 3.605, 12.394], [9.174, 6.137, 13.888], [8.362, 2.306, 6.598], [0.958, 9.231, 10.392], [4.749, 7.971, 5.189], [0.517, 7.113, 5.727], [4.431, 6.442, 5.574], [9.094, 8.257, 9.592], [0.293, 8.938, 7.726], [10.094, 2.625, 10.38], [5.069, 9.499, 5.648], [5.555, 5.096, 17.821], [6.77, 1.843, 19.434], [9.417, -0.006, 18.24], [4.077, 8.859, 21.774], [5.195, 7.111, 22.063], [6.56, 0.108, 23.535], [2.856, 7.287, 19.603], [4.076, 5.364, 21.775], [5.192, 0.11, 22.06], [7.979, 3.412, 19.519], [5.405, 9.078, 17.792], [7.858, 8.853, 23.164], [4.077, 1.862, 21.773], [10.689, 7.161, 19.972], [9.328, 5.357, 21.775], [6.604, 1.854, 21.577], [9.002, 0.104, 23.586], [2.968, 9.946, 16.734], [9.684, 7.059, 18.117], [2.61, 8.858, 23.168], [1.857, 5.585, 19.608], [3.753, 3.611, 23.587], [0.998, 5.99, 17.89], [5.458, 3.506, 19.931], [9.002, 3.602, 23.585], [5.192, 3.612, 22.061], [9.007, 7.105, 23.592], [7.855, 1.853, 23.161], [4.103, 0.318, 18.115], [7.029, 7.138, 15.745], [6.938, 4.748, 14.002], [2.607, 1.86, 23.163], [1.294, 9.292, 16.02], [1.311, 3.61, 23.537], [9.329, 8.853, 21.774], [1.652, 8.87, 19.601], [10.664, 3.814, 16.387], [10.446, 7.105, 22.066], [10.442, 3.605, 22.062], [1.358, 8.848, 21.584], [7.857, 5.354, 23.164], [10.635, 1.718, 18.113], [6.636, 8.936, 19.436], [3.759, 7.112, 23.594], [1.645, 2.115, 19.362], [6.493, 0.064, 15.727], [1.872, 7.451, 15.634], [5.363, 0.117, 19.884], [6.606, 8.851, 21.58], [6.565, 7.105, 23.537], [4.244, 3.652, 17.572], [10.792, 3.713, 19.75], [6.561, 3.608, 23.535], [2.607, 5.36, 23.167], [2.689, 0.115, 19.536], [1.354, 1.854, 21.579], [8.724, 1.745, 14.803], [9.346, 3.396, 17.982], [6.605, 5.355, 21.579], [8.5, 5.601, 18.611], [1.355, 5.354, 21.581], [2.865, 3.92, 19.255], [10.604, -0.094, 19.942], [3.753, 0.111, 23.585], [9.326, 1.852, 21.771], [8.31, 8.562, 18.316], [1.316, 7.104, 23.542], [1.311, 0.11, 23.536], [7.897, 0.14, 19.618], [6.672, 5.176, 19.418], [5.986, 7.085, 19.898], [10.443, 0.104, 22.062], [0.257, 6.078, 11.891], [3.008, 6.944, 14.042], [9.729, 9.97, 16.16], [0.531, 8.84, 17.901], [2.36, 8.324, 12.793], [1.15, 5.292, 16.026], [1.611, 5.557, 14.182], [10.09, 0.55, 12.125], [5.167, 3.787, 13.704], [5.811, 8.73, 15.859], [3.995, 2.87, 12.341], [5.551, 1.839, 17.76], [2.856, 4.676, 16.512], [9.714, 6.337, 16.252], [2.274, 0.787, 12.287], [6.382, 2.006, 13.532], [6.985, 2.019, 15.763], [1.205, 9.692, 12.26], [2.973, 1.958, 17.809], [4.305, 5.628, 14.025], [9.306, 0.031, 14.202], [7.988, 4.015, 16.413], [8.005, 5.609, 15.264], [4.264, 8.203, 14.795], [5.126, 3.148, 15.59], [8.17, 1.671, 17.605]]}, "run_times": ["melt and quench of 2 cells with the learned potential PET-MAD, 64 runs (170 atoms): 2,002 to 7,638 s each on 4 vCPUs (AMD EPYC, Intel Xeon).", "r²SCAN relaxation, 128 runs (170 atoms): 120 to 1,322 s each on 16 vCPUs (AMD EPYC, Intel Xeon).", "HSE06 single point, 4 runs (170 atoms): 693 to 792 s each on 16 vCPUs (AMD EPYC)."]}